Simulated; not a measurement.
{"formula": "Cs3As", "space_group": "P6_3cm", "property": "the gap in a hybrid made for molecules, with unscreened exchange at long range", "method": {"name": "a long-range corrected hybrid, starting from the crystal as relaxed in r²SCAN+rVV10", "program": "dft", "settings": {"hybrid": "LC-wPBE"}, "run_in": "LC-ωPBE", "as_run": ["The DFT code calculated the crystal as relaxed in r²SCAN+rVV10, with no atom moved, in LC-ωPBE, which has no exact exchange at short range and 100% at long range, on PBE."], "in_general": "CAM-B3LYP (Yanai et al., 2004) and LC-ωPBE (Vydrov and Scuseria, 2006) lack a crystal's screening. Spin–orbit coupling and zero-point motion are left out. Allowing for those, in our tests CAM-B3LYP's gaps were 1 to 3 eV too wide in semiconductors and main-group oxides, and LC-ωPBE's 4 to 5, reaching 5 and 7 with partly filled d shells. CAM-B3LYP was within about 1 eV in alkali halides and alkaline-earth fluorides. The DFT code gives the levels and the moments. Our own scripts find the band edges, taking levels between the k-mesh's points from a like hybrid of shorter range."}, "notes": ["The DFT code calculated the crystal as relaxed in r²SCAN+rVV10, with no atom moved, in LC-ωPBE, which has no exact exchange at short range and 100% at long range, on PBE."], "structure": {"cell": {"a": 10.652, "c": 11.097}, "sites": [["Cs", "2a", 0, 0, 0], ["Cs", "4b", "1/3", "2/3", 0.1554], ["Cs", "6c", 0.29, 0, 0.2556], ["Cs", "6c", 0.3705, 0, 0.926], ["As", "6c", 0.3271, 0, 0.5894]], "relaxed_in": "r²SCAN+rVV10", "starting_structure": "a measured one from the Crystallography Open Database"}, "values": {"band_gap_by_LC-ωPBE_in_eV": 4.7}, "notes_on_the_results": {"notes": ["Band gap (LC-ωPBE): 4.70 eV, indirect, from M to Γ. The least direct gap is 4.78 eV, at Γ. r²SCAN+rVV10's own gap is 0.39 eV, from a point near k = (0.25, 0, 0) to Γ, and its least direct gap is 0.40 eV. Here k is in the reciprocal axes of the conventional cell."]}, "run_times": {"this_calculation": ["LC-ωPBE single point (24 atoms, 2×2×2 k-mesh): 93 s on 32 vCPUs (AMD EPYC).", "The DFT code, double-range-separated hybrid single point with band energies (24 atoms, 2×2×2 k-mesh, bands at 4 k-points): 3.0 min on 32 vCPUs (AMD EPYC).", "Together these used 2.5 vCPU-hours."]}}